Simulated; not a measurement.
{"formula": "SbO(AsO4)", "space_group": "P2_12_12_1", "property": "point defect", "of": {"defect": "Sb vacancy"}, "method": {"name": "HSE06 supercell at one k-point, with the atoms held where r²SCAN left them after a search in PBEsol, and corrected for its size", "program": "VASP 6.6.1, with our DFT code for the band gap and the permittivities, and pydefect 0.10.1 for the correction", "known_error": "This sort of defect wasn't checked systematically, but donors' levels deeper than 0.1 eV were 0.3 eV from measured ones on average, and anion vacancies' 0.5 eV."}, "notes": ["Charges from +3 to −5 were calculated, in a supercell of 56 atoms whose images lie 9.8 Å apart. There, at one mean-value k-point, away from Γ, VASP relaxed 86 defect structures with PBEsol, and then, with r²SCAN, the best at each charge that the defect held. A relaxation stops, often at its first step in the second functional, once it is predicted to gain under 4 meV more in the first or 8 meV in the second, and that gain is counted. One that runs out of steps may have up to 50 meV left. The size correction (after Kumagai and Oba) uses a static permittivity of 6.5 to 8.4 by axis.", "Only the nearest neighbours are listed, so longer bonds may be left out.", "The remaining notes are on the crystal's structure and ground state.", "The gap in r²SCAN is typically 20 to 30% too narrow, by our tests."], "caution": "Some of these results are doubtful; see the notes after them.", "values": {"host_band_gap_eV": 3.97, "stable_charges": null, "transition_levels": [{"charges": "+3/+2", "above_valence_band_eV": 0.81, "below_conduction_band_eV": 3.16}, {"charges": "+2/+1", "above_valence_band_eV": null, "below_conduction_band_eV": null}, {"charges": "+1/0", "above_valence_band_eV": null, "below_conduction_band_eV": null}, {"charges": "0/-1", "above_valence_band_eV": null, "below_conduction_band_eV": null}, {"charges": "-1/-3", "above_valence_band_eV": null, "below_conduction_band_eV": null}]}, "structure": {"cell": {"a": 4.923, "b": 8.789, "c": 9.215}, "sites": [["Sb", "4a", 0.1171, 0.152, 0.3972], ["As", "4a", 0.1069, 0.5291, 0.7879], ["O", "4a", 0.0503, 0.5011, 0.9675], ["O", "4a", 0.0797, 0.8243, 0.0283], ["O", "4a", 0.1778, 0.6123, 0.2454], ["O", "4a", 0.1869, 0.0201, 0.8061], ["O", "4a", 0.2226, 0.706, 0.7494]], "relaxed_in": "r²SCAN", "starting_structure": "a calculated one from the Materials Project"}, "ground_state": {"method": "r²SCAN", "program": "our DFT code", "energy_above_hull_meV_per_atom": 0, "magnetic_order": "none"}, "notes_on_the_results": {"notes": ["VASP then ran HSE06 on eight of the defect's structures and on the perfect cell, with the atoms held. Those are the states that were stable in r²SCAN or might become so, and the hybrid hasn't tested any other charge. The valence-band top is the perfect cell's highest level, moved by r²SCAN's step from its k-point to the true top, and the gap of 4.0 eV is HSE06's by our DFT code. These values leave out spin–orbit coupling, which hardly changes the ground state's gap.", "The study in r²SCAN has these doubts. A separate search, for the crystal's neutral vacancies, which our DFT code relaxed from a learned potential's guesses, found this defect lower, with a formation energy at the valence-band top of 8.19 eV at a charge of 0. So which charges are stable isn't settled, nor is any level or energy that this undercuts. The hybrid ran only on its structures, so a level beside a charge of +1, 0, −1 and −2 isn't settled here either.", "As the Fermi level rises through the gap, the defect's charge seems to go from +3 to +2, then +1, then 0, then −1, then −3. (+3/+2) lies 0.81 eV above the valence-band top and 3.16 eV below the conduction-band bottom. (+2/+1) isn't settled, and came out 1.12 eV above the valence-band top and 2.85 eV below the conduction-band bottom. (+1/0) isn't settled, and came out 2.26 eV above the valence-band top and 1.71 eV below the conduction-band bottom. (0/−1) isn't settled, and came out 2.45 eV above the valence-band top and 1.52 eV below the conduction-band bottom. (−1/−3) isn't settled, and came out 3.19 eV above the valence-band top and 0.78 eV below the conduction-band bottom. It takes more than one electron at once, but there the charge −2 lies 0.08 eV higher, so near that a negative U isn't shown.", "Counting from the valence-band top, the study from r²SCAN's energies, in the same gap, has (+3/+2) at 0.66 eV; (+2/+1) at 1.37 eV; (+1/0) at 2.09 eV; (0/−1) at 2.53 eV; (−1/−2) at 3.00 eV; (−2/−3) at 3.16 eV. Not all of that study's levels are settled.", "At a charge of −3, one O atom nearby moves 1.0 Å away from the site, and then has 1 Sb at 1.93 Å and 1 As at 1.93 Å, while 3 other O atoms move 0.6 to 1.0 Å, and two O have formed a bond of 1.43 Å. At a charge of −1, its 6 nearest O (at first 1.92 to 2.01 Å away) move by up to 0.3 Å inwards, and 4 atoms have between them formed 2 O–O bonds of 1.44 Å. At a charge of 0, with one unpaired electron and 94% of the atoms' spin on two O, its 6 nearest O (at first 1.92 to 2.01 Å away) move by up to 0.3 Å inwards, and 4 atoms have between them formed 2 O–O bonds of 1.44 Å. At a charge of +1, one O atom nearby moves 1.6 Å, and then has 2 O at 1.40 to 1.49 Å, while one other O atom moves 0.9 Å, and 5 atoms have between them formed 3 O–O bonds of 1.40 to 1.49 Å. At a charge of +2, with one unpaired electron and 94% of the atoms' spin on three O, one O atom nearby moves 1.7 Å, and then has 2 O at 1.40 to 1.49 Å, while one other O atom moves 0.9 Å, and 5 atoms have between them formed 3 O–O bonds of 1.37 to 1.49 Å.", "At a charge of +3, HSE06 leaves a force of 1.7 eV/Å, net of any in the perfect cell, on an atom, so that state might gain up to some tenths of an eV by relaxing.", "At a charge of −1 and −3 at least one starting structure didn't settle, or rearranged the whole cell, and is left out. At a charge of −3 or above, the vacancy's holes can bond the anions around it in many ways. So further starting structures brought those anions together, or moved one towards the empty site. The most promising new structures, if any, were also relaxed in r²SCAN, and count where it finds them clearly lower. A still lower one isn't ruled out.", "In the study in r²SCAN, the last hole at a charge of +3 is bound hardly more deeply, if at all, than one that traps itself in the perfect crystal, which gains 0.86 eV with its self-interaction avoided. So it may belong or pass to the host, and that charge may not be stable. HSE06 often makes so wide a gap too narrow, by a few tenths of an eV or, in the widest, by over 2 eV, so levels may lie further from one edge or both than is given, and one just inside the true gap may be missed.", "The remaining notes are on the crystal's structure and ground state.", "Only estimates put some other structures of this formula higher, so one may still be lower. They rest partly on a stored DFT result in our DFT code's r²SCAN+rVV10, shifted by a fit to the scale of our DFT code's r²SCAN, and partly on a structure that a learned potential relaxed, and DFT didn't."]}, "run_times": {"this_property": ["Our DFT code, r²SCAN single point (28 atoms, 24 k-points): 16 s on 4 vCPUs (AMD EPYC).", "Our DFT code, HSE06 single point with band energies (28 atoms, 45 k-points, bands at 1 k-point): 3.5 min on 16 vCPUs (AMD EPYC).", "Our DFT code, r²SCAN single point with band energies (28 atoms, 54 k-points, bands at 4 k-points): 37 s on 4 vCPUs (AMD EPYC).", "Our DFT code, r²SCAN DFPT Γ-point phonons, permittivity and Born charges with their ground state (28 atoms, 54 k-points, further k-points of its own for the field's response): 2.5 min on 16 vCPUs (AMD EPYC).", "pydefect, finite-size charge corrections, 108 runs: 2 to 3 s each on 4 vCPUs, summing to 4.1 min.", "Its runs, timed or not, include those on the perfect crystal, and the semilocal search for the defect's structures."]}}